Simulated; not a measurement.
{"material": "V₃Si on ZnO(10-10)", "family": "contacts to zinc oxide and gallium oxide", "design": {"semiconductor": "ZnO", "face": "(10-10)", "contact": "V3Si"}, "name": "V₃Si on ZnO(10-10)", "semiconductor": "ZnO", "semiconductor_face": "(10-10)", "contact": "V3Si", "contact_structure": "A15", "contact_space_group": "Pm-3n", "spin": "none, so any magnetic order is left out", "terminating_element": null, "segregated_element": null, "method": "Periodic cells of alternating semiconductor and contact, each with two interfaces and its own orientation of the contact, which takes the strain. The learned potential PET-MAD chose each cell's endings and arrangement. Our DFT code then relaxed all but the semiconductor's middle in r²SCAN (PAW, 480 eV). A barrier joins r²SCAN's Fermi level to the bulk's HSE06 band edges through the electrostatic potential in that middle, with spin–orbit coupling in the valence edge. It and the interface energy are means of the cell's two interfaces. The interface energy is against the bulk semiconductor and the strained contact, whose strain energy is the learned potential's, at the chemical potentials given, which are in the middle of any range that is left free, and against the pure element for any added atoms. That with no reservoir has each cell at the potentials that favour it least, of those that the two crystals allow. A relaxation has settled once its forces are under 0.12 eV/Å and the next step promises under 0.03 eV, or once they are under 0.35 eV/Å and two steps have gained under 0.03 eV.", "check_against_measurements": {"summary": "This method failed its comparison with measurements on such contacts. Against published electron barriers of 28 contacts on ZnO and β-Ga₂O₃, it was 0.57 eV off (root mean square), and 0.28 eV too low on average. The difference between two contacts was 0.75 eV off, which is worse than the 0.25 eV of predicting none, as it makes barriers vary with the metal far more than measured ones do. Compounds and interface energies are unchecked. That comparison came before the search was made to favour stoichiometric faces, and a rerun of most of its cases was still worse than predicting none. The calculated gaps of ZnO and β-Ga₂O₃ are only 2.50 and 4.19 eV, against a measured 3.35 (as quoted in Allen's thesis, University of Canterbury, 2008) and 4.88 (as quoted by Mock et al., Physical Review B 96, 245205, 2017), so hole barriers are probably too low. So these values are this method's, and aren't known to be a real contact's.", "properties": {}}, "notes": ["with one cell, the barrier is that of the arrangement found, and another search could give a different one", "every interface is clean and at 0 K; the search lets the outer 3 to 4 Å of each crystal mix, which for a reactive metal can take up most or all of the contact, as that may be only 11 Å thick", "the search is short and can miss the lowest arrangement, and the barriers have no image lowering or band bending", "the k-mesh is shifted to leave out the zone's centre, so states at a band's very edge aren't sampled; a negative barrier means that the Fermi level lies in the band, and its size is rough", "VASP supplied the band edges' small steps from the k-mesh to the true extrema, and the spin–orbit shift", "in choosing the cells, any more or less O than a stoichiometric face has was priced at whichever end of the semiconductor's range of chemical potentials favours it least"], "caution": "Some of these results are doubtful; see the notes after them.", "electron_barrier_eV": -0.11, "hole_barrier_eV": 2.61, "hse06_band_gap_eV": 2.5, "interface_energy_J_per_m2": 1.09, "interface_energy_with_no_reservoir_J_per_m2": 1.4, "values_are": "means over the cells", "cells_without_a_result": 0, "barrier_standard_error_eV": 0.27, "barrier_standard_error_is": "from the 0.27 eV by which such a contact's cells usually scatter", "chemical_potentials_against_the_elements_eV": {"Zn": -1.64, "O": -1.64, "V": -0.34, "Si": -1.01}, "cells": [{"contact_face": "(100)", "contact_strains_percent": [5.3, -2.1], "area_angstrom2": 67.7, "formula": "O64Si18V51Zn63", "electron_barrier_eV": -0.11, "hole_barrier_eV": 2.61, "interface_energy_J_per_m2": 1.09, "k_mesh": [4, 4, 1], "largest_force_eV_per_angstrom": 0.1, "relaxation_settled": true, "thickest_mixed_layer_angstrom": 0.0, "contact_atoms": 69, "contact_atoms_over_3.6_angstrom_from_the_semiconductors": 41, "structure_from_the_learned_potential": {"lattice_angstrom": [[-6.478, 0.0, 0.0], [-3.239, -10.451, 0.0], [1.711, -4.08, 35.805]], "species": ["V", "V", "V", "Si", "V", "Si", "Si", "V", "V", "V", "V", "V", "V", "Si", "Si", "V", "V", "Si", "V", "V", "V", "O", "O", "Zn", "Zn", "O", "O", "Zn", "Zn", "Zn", "Zn", "O", "Zn", "O", "O", "O", "Zn", "O", "O", "O", "Zn", "O", "Zn", "Zn", "Zn", "Zn", "O", "O", "O", "Zn", "Zn", "O", "Zn", "O", "O", "O", "O", "Zn", "Zn", "Zn", "Zn", "Zn", "O", "Zn", "O", "Zn", "O", "Zn", "O", "Zn", "O", "Zn", "O", "Zn", "O", "Zn", "O", "Zn", "O", "Zn", "O", "Zn", "O", "Zn", "O", "Zn", "O", "Zn", "O", "Zn", "O", "Zn", "O", "Zn", "O", "Zn", "O", "Zn", "O", "Zn", "O", "Zn", "O", "Zn", "O", "Zn", "O", "Zn", "O", "Zn", "O", "Zn", "O", "Zn", "O", "Zn", "O", "Zn", "O", "Zn", "O", "Zn", "O", "Zn", "O", "Zn", "Zn", "O", "Zn", "Zn", "O", "O", "O", "Zn", "O", "O", "O", "Zn", "Zn", "O", "Zn", "Zn", "O", "O", "Zn", "Zn", "O", "O", "V", "V", "Si", "V", "V", "V", "V", "Si", "Si", "V", "V", "V", "Si", "V", "V", "Si", "V", "V", "Si", "V", "V", "V", "V", "V", "V", "V", "V", "V", "V", "V", "Si", "Si", "Si", "V", "V", "V", "V", "V", "V", "V", "V", "V", "Si", "Si", "Si", "V", "V", "V"], "cartesian_positions_angstrom": [[-2.76, -1.971, -16.025], [-9.263, -8.987, -16.035], [-7.659, -7.308, -16.013], [-3.618, -6.391, -15.997], [-6.039, -5.478, -15.992], [-6.816, -2.916, -15.939], [-6.827, -9.883, -15.953], [-4.371, -3.821, -15.907], [-1.14, -0.302, -15.926], [-5.171, -8.175, -14.76], [-5.221, -1.144, -14.724], [-1.961, -4.654, -14.407], [-2.815, -7.327, -13.841], [-3.453, -2.693, -13.812], [-6.793, -6.556, -13.817], [-1.016, -1.835, -13.758], [-4.467, -5.516, -13.731], [-3.535, -9.802, -13.682], [-6.082, -3.854, -13.647], [-7.622, -9.072, -13.661], [-2.772, -0.222, -13.637], [-2.802, -5.638, -12.862], [-1.168, -0.31, -12.394], [-4.917, -7.772, -12.254], [-5.191, -1.905, -12.202], [-5.198, -4.564, -12.172], [-7.056, -9.886, -12.078], [-1.683, -3.354, -11.904], [-8.027, -7.493, -11.747], [-4.93, -5.284, -10.382], [-1.544, -0.242, -10.382], [-4.882, -7.297, -10.372], [-7.94, -10.351, -10.298], [-4.917, -1.895, -10.309], [-1.692, -2.242, -10.272], [-8.058, -7.203, -9.928], [-1.659, -5.265, -9.831], [-3.187, -9.896, -9.47], [-3.379, -4.644, -9.352], [-6.287, -9.922, -9.338], [-3.369, -2.642, -9.333], [-6.44, -4.625, -9.295], [-6.471, -2.638, -9.332], [-3.332, -7.939, -9.293], [-6.35, -7.963, -9.219], [-6.453, -0.026, -7.513], [-6.489, -2.004, -7.496], [-3.267, -2.032, -7.489], [-3.265, -7.247, -7.474], [-3.2, -0.058, -7.436], [-3.296, -5.267, -7.411], [-6.444, -7.242, -7.425], [-6.46, -5.269, -7.385], [-8.079, -9.843, -6.586], [-1.645, -4.626, -6.569], [-4.814, -9.862, -6.553], [-4.871, -4.59, -6.506], [-1.633, -2.638, -6.544], [-8.102, -7.861, -6.531], [-4.882, -2.611, -6.508], [-4.844, -7.895, -6.47], [-1.621, -5.223, -4.653], [-8.098, -7.205, -4.691], [-4.858, -5.226, -4.623], [-4.856, -7.199, -4.66], [-8.098, -10.436, -4.667], [-4.86, -1.964, -4.674], [-4.854, -10.465, -4.647], [-1.621, -1.993, -4.698], [-3.239, -7.831, -3.74], [-3.239, -9.811, -3.74], [-6.478, -7.831, -3.74], [-6.478, -9.811, -3.74], [-6.478, -2.605, -3.74], [-6.478, -4.585, -3.74], [-3.239, -2.605, -3.74], [-3.239, -4.585, -3.74], [-6.478, -5.218, -1.87], [-6.478, -7.198, -1.87], [-3.239, -5.218, -1.87], [-3.239, -7.198, -1.87], [-6.478, -10.444, -1.87], [-3.239, -1.973, -1.87], [-3.239, -10.444, -1.87], [-6.478, -1.973, -1.87], [-8.097, -7.831, -0.935], [-8.097, -9.811, -0.935], [-4.858, -7.831, -0.935], [-4.858, -9.811, -0.935], [-4.858, -2.605, -0.935], [-4.858, -4.585, -0.935], [-1.619, -2.605, -0.935], [-1.619, -4.585, -0.935], [-4.858, -5.218, 0.935], [-4.858, -7.198, 0.935], [-1.619, -5.218, 0.935], [-8.097, -7.198, 0.935], [-4.858, -10.444, 0.935], [-1.619, -1.973, 0.935], [-8.097, -10.444, 0.935], [-4.858, -1.973, 0.935], [-6.478, -7.831, 1.87], [-6.478, -9.811, 1.87], [-3.239, -7.831, 1.87], [-3.239, -9.811, 1.87], [-3.239, -2.605, 1.87], [-3.239, -4.585, 1.87], [-6.478, -2.605, 1.87], [-6.478, -4.585, 1.87], [-3.239, -5.218, 3.74], [-3.239, -7.198, 3.74], [-6.478, -5.218, 3.74], [-6.478, -7.198, 3.74], [-3.239, -10.444, 3.74], [-6.478, -1.973, 3.74], [-6.478, -10.444, 3.74], [-3.239, -1.973, 3.74], [-4.841, -7.824, 4.638], [-4.863, -9.805, 4.676], [-8.111, -7.85, 4.604], [-8.097, -9.823, 4.666], [-1.612, -2.613, 4.672], [-1.615, -4.59, 4.711], [-4.86, -2.619, 4.641], [-4.861, -4.597, 4.686], [-4.869, -0.043, 6.498], [-1.66, 0.004, 6.508], [-8.21, -7.203, 6.465], [-4.882, -5.203, 6.549], [-8.063, -5.218, 6.592], [-4.875, -2.009, 6.543], [-4.785, -7.193, 6.546], [-1.541, -1.985, 6.611], [-6.511, -7.685, 7.123], [-6.525, -9.637, 7.349], [-3.242, -4.536, 7.415], [-3.243, -9.916, 7.445], [-3.22, -2.559, 7.436], [-6.42, -2.814, 7.476], [-6.456, -4.725, 7.602], [-3.229, -7.901, 7.568], [-0.323, -0.539, 9.018], [-8.47, -6.797, 9.131], [-3.377, -1.638, 9.172], [-6.647, -9.562, 9.236], [-3.379, -5.023, 9.24], [-4.288, -8.022, 9.431], [-5.875, -2.652, 9.579], [-5.885, -4.426, 10.441], [-7.569, -6.155, 10.571], [-5.177, -6.94, 10.604], [-4.222, -2.669, 10.596], [-2.719, -7.8, 10.691], [-2.546, -1.033, 10.707], [-4.424, -9.444, 10.798], [-1.862, -3.66, 10.809], [-8.44, -10.273, 10.835], [-6.663, -1.846, 11.331], [-6.732, -8.697, 11.69], [-3.565, -5.275, 11.731], [-5.138, -3.513, 12.832], [-4.331, -7.862, 12.894], [-4.34, -0.962, 12.901], [-8.348, -6.978, 12.922], [-5.914, -6.087, 12.935], [-2.696, -2.616, 12.938], [-1.913, -0.011, 12.968], [-7.526, -4.434, 12.972], [-9.18, -9.529, 13.017], [-6.757, -8.725, 14.068], [-3.511, -5.237, 14.037], [-6.736, -1.789, 13.98], [-7.559, -6.098, 15.248], [-4.346, -2.613, 15.187], [-4.329, -9.578, 15.245], [-2.676, -7.895, 15.25], [-5.91, -4.411, 15.199], [-2.678, -0.939, 15.229], [-5.124, -7.004, 15.236], [-1.878, -3.505, 15.218], [-5.129, -0.051, 15.226], [-6.746, -8.741, 16.407], [-3.499, -5.263, 16.378], [-6.746, -1.778, 16.35], [-7.568, -4.422, 17.518], [-4.329, -0.94, 17.52], [-4.334, -7.899, 17.556], [-5.91, -6.098, 17.542], [-2.68, -2.617, 17.511], [-9.152, -9.573, 17.536], [-8.358, -7.016, 17.558], [-5.127, -3.524, 17.513], [-1.891, -0.024, 17.534], [-6.736, -8.735, 18.772], [-3.497, -5.251, 18.72], [-6.749, -1.775, 18.696]]}, "structure_relaxed_in_r2scan": {"lattice_angstrom": [[-6.478, 0.0, 0.0], [-3.239, -10.451, 0.0], [1.736, -4.096, 35.849]], "species": ["V", "V", "V", "Si", "V", "Si", "Si", "V", "V", "V", "V", "V", "V", "Si", "Si", "V", "V", "Si", "V", "V", "V", "O", "O", "Zn", "Zn", "O", "O", "Zn", "Zn", "Zn", "Zn", "O", "Zn", "O", "O", "O", "Zn", "O", "O", "O", "Zn", "O", "Zn", "Zn", "Zn", "Zn", "O", "O", "O", "Zn", "Zn", "O", "Zn", "O", "O", "O", "O", "Zn", "Zn", "Zn", "Zn", "Zn", "O", "Zn", "O", "Zn", "O", "Zn", "O", "Zn", "O", "Zn", "O", "Zn", "O", "Zn", "O", "Zn", "O", "Zn", "O", "Zn", "O", "Zn", "O", "Zn", "O", "Zn", "O", "Zn", "O", "Zn", "O", "Zn", "O", "Zn", "O", "Zn", "O", "Zn", "O", "Zn", "O", "Zn", "O", "Zn", "O", "Zn", "O", "Zn", "O", "Zn", "O", "Zn", "O", "Zn", "O", "Zn", "O", "Zn", "O", "Zn", "O", "Zn", "O", "Zn", "Zn", "O", "Zn", "Zn", "O", "O", "O", "Zn", "O", "O", "O", "Zn", "Zn", "O", "Zn", "Zn", "O", "O", "Zn", "Zn", "O", "O", "V", "V", "Si", "V", "V", "V", "V", "Si", "Si", "V", "V", "V", "Si", "V", "V", "Si", "V", "V", "Si", "V", "V", "V", "V", "V", "V", "V", "V", "V", "V", "V", "Si", "Si", "Si", "V", "V", "V", "V", "V", "V", "V", "V", "V", "Si", "Si", "Si", "V", "V", "V"], "cartesian_positions_angstrom": [[-2.795, -1.969, -16.045], [-9.278, -8.962, -16.027], [-7.685, -7.31, -16.023], [-3.648, -6.422, -16.041], [-6.062, -5.465, -15.994], [-6.846, -2.915, -15.994], [-6.854, -9.9, -15.955], [-4.402, -3.831, -15.92], [-1.153, -0.32, -15.927], [-5.208, -8.171, -14.761], [-5.223, -1.176, -14.718], [-2.011, -4.686, -14.411], [-2.87, -7.388, -13.867], [-3.461, -2.698, -13.849], [-6.812, -6.549, -13.847], [-1.013, -1.832, -13.801], [-4.475, -5.494, -13.744], [-3.55, -9.835, -13.679], [-6.2, -3.933, -13.707], [-7.628, -9.035, -13.668], [-2.803, -0.242, -13.622], [-2.811, -5.71, -12.897], [-1.179, -0.255, -12.391], [-5.005, -7.809, -12.261], [-5.267, -2.069, -12.189], [-5.152, -4.617, -12.198], [-7.014, -9.897, -12.066], [-1.596, -3.241, -11.839], [-8.105, -7.452, -11.755], [-4.9, -5.244, -10.392], [-1.541, -0.149, -10.398], [-4.881, -7.264, -10.387], [-7.914, -10.346, -10.348], [-4.907, -1.88, -10.305], [-1.685, -2.12, -10.197], [-8.056, -7.113, -9.935], [-1.617, -5.152, -10.041], [-3.152, -9.849, -9.479], [-3.338, -4.611, -9.359], [-6.289, -9.855, -9.328], [-3.357, -2.614, -9.327], [-6.413, -4.585, -9.294], [-6.463, -2.599, -9.316], [-3.314, -7.886, -9.327], [-6.365, -7.895, -9.239], [-6.443, 0.007, -7.546], [-6.48, -1.969, -7.466], [-3.266, -2.001, -7.464], [-3.268, -7.228, -7.475], [-3.194, -0.028, -7.46], [-3.279, -5.246, -7.459], [-6.441, -7.216, -7.414], [-6.456, -5.242, -7.422], [-8.074, -9.821, -6.579], [-1.637, -4.608, -6.565], [-4.804, -9.845, -6.549], [-4.858, -4.583, -6.51], [-1.629, -2.62, -6.551], [-8.102, -7.838, -6.548], [-4.876, -2.604, -6.509], [-4.841, -7.874, -6.482], [-1.621, -5.218, -4.674], [-8.099, -7.202, -4.681], [-4.857, -5.222, -4.647], [-4.856, -7.197, -4.649], [-8.099, -10.43, -4.686], [-4.86, -1.959, -4.658], [-4.853, -10.46, -4.666], [-1.621, -1.988, -4.682], [-3.239, -7.831, -3.74], [-3.239, -9.811, -3.74], [-6.478, -7.831, -3.74], [-6.478, -9.811, -3.74], [-6.478, -2.605, -3.74], [-6.478, -4.585, -3.74], [-3.239, -2.605, -3.74], [-3.239, -4.585, -3.74], [-6.478, -5.218, -1.87], [-6.478, -7.198, -1.87], [-3.239, -5.218, -1.87], [-3.239, -7.198, -1.87], [-6.478, -10.444, -1.87], [-3.239, -1.973, -1.87], [-3.239, -10.444, -1.87], [-6.478, -1.973, -1.87], [-8.097, -7.831, -0.935], [-8.097, -9.811, -0.935], [-4.858, -7.831, -0.935], [-4.858, -9.811, -0.935], [-4.858, -2.605, -0.935], [-4.858, -4.585, -0.935], [-1.619, -2.605, -0.935], [-1.619, -4.585, -0.935], [-4.858, -5.218, 0.935], [-4.858, -7.198, 0.935], [-1.619, -5.218, 0.935], [-8.097, -7.198, 0.935], [-4.858, -10.444, 0.935], [-1.619, -1.973, 0.935], [-8.097, -10.444, 0.935], [-4.858, -1.973, 0.935], [-6.478, -7.831, 1.87], [-6.478, -9.811, 1.87], [-3.239, -7.831, 1.87], [-3.239, -9.811, 1.87], [-3.239, -2.605, 1.87], [-3.239, -4.585, 1.87], [-6.478, -2.605, 1.87], [-6.478, -4.585, 1.87], [-3.239, -5.218, 3.74], [-3.239, -7.198, 3.74], [-6.478, -5.218, 3.74], [-6.478, -7.198, 3.74], [-3.239, -10.444, 3.74], [-6.478, -1.973, 3.74], [-6.478, -10.444, 3.74], [-3.239, -1.973, 3.74], [-4.84, -7.815, 4.67], [-4.862, -9.799, 4.656], [-8.11, -7.854, 4.616], [-8.099, -9.826, 4.648], [-1.609, -2.602, 4.704], [-1.62, -4.574, 4.676], [-4.862, -2.611, 4.671], [-4.857, -4.587, 4.657], [-4.89, -0.022, 6.503], [-1.661, 0.026, 6.504], [-8.197, -7.192, 6.446], [-4.874, -5.188, 6.538], [-8.089, -5.206, 6.572], [-4.888, -1.988, 6.554], [-4.796, -7.18, 6.559], [-1.534, -1.965, 6.626], [-6.522, -7.673, 7.198], [-6.534, -9.634, 7.327], [-3.25, -4.505, 7.418], [-3.254, -9.849, 7.421], [-3.223, -2.527, 7.474], [-6.414, -2.8, 7.557], [-6.472, -4.714, 7.507], [-3.22, -7.838, 7.611], [-0.396, -0.413, 9.021], [-8.486, -6.797, 9.083], [-3.424, -1.648, 9.196], [-6.576, -9.752, 9.234], [-3.331, -5.054, 9.252], [-4.3, -7.954, 9.453], [-5.877, -2.748, 9.601], [-5.843, -4.463, 10.542], [-7.568, -6.165, 10.569], [-5.187, -6.95, 10.637], [-4.22, -2.65, 10.634], [-2.716, -7.806, 10.689], [-2.466, -1.112, 10.784], [-4.462, -9.414, 10.855], [-1.859, -3.666, 10.835], [-8.462, -10.254, 10.861], [-6.627, -1.862, 11.308], [-6.738, -8.718, 11.683], [-3.549, -5.271, 11.734], [-5.116, -3.531, 12.901], [-4.332, -7.871, 12.905], [-4.339, -0.973, 12.902], [-8.337, -6.986, 12.935], [-5.91, -6.061, 12.964], [-2.669, -2.631, 12.945], [-1.913, -0.004, 13.028], [-7.523, -4.424, 12.991], [-9.164, -9.521, 13.044], [-6.759, -8.738, 14.105], [-3.486, -5.265, 14.085], [-6.732, -1.787, 14.011], [-7.566, -6.062, 15.25], [-4.363, -2.601, 15.215], [-4.317, -9.566, 15.268], [-2.651, -7.933, 15.25], [-5.91, -4.454, 15.23], [-2.657, -0.968, 15.256], [-5.117, -7.017, 15.256], [-1.885, -3.505, 15.267], [-5.111, -0.052, 15.254], [-6.716, -8.742, 16.434], [-3.525, -5.249, 16.405], [-6.734, -1.767, 16.372], [-7.583, -4.464, 17.571], [-4.327, -0.968, 17.534], [-4.339, -7.932, 17.575], [-5.917, -6.088, 17.581], [-2.666, -2.602, 17.565], [-9.135, -9.562, 17.587], [-8.362, -7.029, 17.565], [-5.13, -3.526, 17.553], [-1.881, -0.034, 17.562], [-6.754, -8.769, 18.788], [-3.486, -5.281, 18.728], [-6.762, -1.8, 18.714]]}}], "notes_on_the_results": {"notes": ["at electron barriers under 0.37 eV the Fermi level is inside r²SCAN's own conduction band, whose electrons may hold the barrier up", "the search could add or remove atoms at the chemical potentials given, as if from a reservoir, and the interface energy includes what that gained; had the two crystals been their only source, with pure elements left over, the same cells would give 1.40 J/m², or less if those elements reacted in turn"]}, "run_times": ["structure search with the learned potential PET-MAD (196 atoms): 1,547 s on 16 vCPUs (AMD EPYC).", "r²SCAN relaxation in our DFT code (196 atoms): 483 s on 16 vCPUs (Intel Xeon).", "r²SCAN single point in our DFT code (196 atoms): 1,128 s on 16 vCPUs (AMD EPYC)."]}